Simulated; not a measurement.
{"formula": "Ca3Ni2Pt7", "space_group": "R-3m", "property": "altermagnetism and spin splitting", "method": {"name": "r²SCAN", "program": "dft", "known_error": "Its classing of a given order agreed with a second analysis for all 137 antiferromagnets in our tests, so it is as sure as the calculated order and structure."}, "notes": ["The values leave out spin–orbit coupling.", "The remaining notes are on the crystal's structure and ground state.", "r²SCAN can give a metal moments that are too large, or that the real one lacks, and can choose the wrong order."], "values": {"is_altermagnet": false, "largest_spin_moment_within_a_sphere_μB": 0.59}, "structure": {"cell": {"a": 5.357, "c": 25.411}, "sites": [["Ca", "3a", 0, 0, 0], ["Ca", "6c", 0, 0, 0.1405], ["Ni", "6c", 0, 0, 0.3325], ["Pt", "3b", 0, 0, 0.5], ["Pt", "18h", 0.1657, 0.8343, 0.2541]], "relaxed_in": "r²SCAN", "starting_structure": "a calculated one from the Open Quantum Materials Database"}, "ground_state": {"method": "r²SCAN", "program": "dft", "energy_above_hull_meV_per_atom": 23, "magnetic_order": "antiferromagnetic"}, "notes_on_the_results": {"notes": ["In the calculated order, spins are parallel out to 8.18 Å, and opposed in all of the Ni–Ni pairs at 8.51 Å and in all at 8.98 Å. The real crystal's pattern can be another.", "It isn't an altermagnet, since a translation takes one spin's atoms to the other's, which makes the two spins' bands the same at every k-point. None of the orders that were searched is one."]}}